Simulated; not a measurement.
{"formula": "Tl2InAlF6", "space_group": "R-3", "property": "effective masses", "method": {"name": "r²SCAN without spin–orbit coupling or phonons, as the bare bands' conductivity masses, averaged over each edge's carriers at 300 K", "program": "The DFT code and BoltzTraP2 26.3.1", "known_error": "Without spin–orbit coupling, masses in compounds of Tl, Pb, Bi, Po or At can be far off, and in our tests on two lead chalcogenides were about four times the measured ones or more."}, "notes": ["A carrier's mass is the harmonic mean over directions.", "The distance to the next band is the least at one k-point, among the states within 0.1 eV of the edge.", "Spin–orbit coupling on its heavy atoms can change the masses markedly.", "Coordinates of k are in the reciprocal axes of the conventional cell.", "The remaining notes are on the crystal's structure and ground state.", "Without spin–orbit coupling, the gap in r²SCAN of a halide of Tl or Pb is typically about 10% too narrow.", "With spin–orbit coupling a gap in r²SCAN is usually too narrow, so it needn't be nearer the real one than the gap without."], "structure": {"cell": {"a": 6.436, "c": 14.138}, "sites": [["Tl", "6c", 0, 0, 0.2533], ["In", "3a", 0, 0, 0], ["Al", "3b", 0, 0, 0.5], ["F", "18f", 0.0605, 0.2535, 0.5753]], "relaxed_in": "r²SCAN", "starting_structure": "a calculated one from the Alexandria database"}, "values": {"electron_mass_mₑ": 0.58, "electron_masses_by_direction_mₑ": {"in the ab plane": 0.67, "along c": 0.46}, "electron_density_of_states_mass_mₑ": 1.9, "effective_density_of_conduction_states_at_300_K_per_cm3": 6.5e+19, "conduction_bottom_at": "near k = (0.73, −0.47, 0.49)", "distance_to_the_next_conduction_band_eV": 0.73, "hole_mass_mₑ": 2.2, "hole_masses_by_direction_mₑ": {"in the ab plane": 2.6, "along c": 1.7}, "hole_density_of_states_mass_mₑ": 2.0, "effective_density_of_valence_states_at_300_K_per_cm3": 7.2e+19, "valence_top_at": "Γ", "distance_to_the_next_valence_band_eV": 1.87}, "ground_state": {"method": "r²SCAN", "program": "dft", "energy_above_hull_meV_per_atom": 46, "magnetic_order": "none"}, "run_times": {"this_property": ["r²SCAN single point with band energies, 2 runs (10 atoms, 4×4×4 k-mesh): 5 s (bands at 1 k-point) and 13 s (bands at 60 k-points) on 4 vCPUs (Intel Xeon).", "r²SCAN single point with band energies, 4 runs (10 atoms, 4×4×4 k-mesh): from 9 s (bands at 291 k-points) to 17 s (bands at 320 k-points) on 16 vCPUs (Intel Xeon), summing to 45 s.", "BoltzTraP2, band interpolation and Boltzmann transport (10 atoms, 2 bands, 564 irreducible k-points): 7 s on 4 vCPUs (AMD EPYC).", "Together these used 14 vCPU-minutes."]}}